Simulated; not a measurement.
{"formula": "RbF", "space_group": "Fm-3m", "property": "the elastic constants, and the bulk, shear and Young's moduli", "method": {"name": "small strains, starting from the crystal as relaxed in PBEsol", "program": "our DFT code", "run_in": "PBEsol", "as_run": ["Our DFT code strained the relaxed crystal, in PBEsol."], "in_general": "The cell is strained slightly along each independent direction, its atoms are relaxed, and the elastic constants are read from the stresses, in the ground state's own method and magnetic order. The moduli are Hill's means for a dense polycrystal at 0 K. They say how a perfect crystal gives at first, and nothing of when it yields or breaks. Our DFT code, VASP or ABINIT gives the forces and stresses, and our own scripts fit the constants to them. Outside our DFT code they also relax the atoms, and they correct VASP's stress for its cutoff."}, "notes": ["Our DFT code strained the relaxed crystal, in PBEsol."], "values": {"bulk_modulus_in_GPa": 29, "shear_modulus_in_GPa": 14, "Young's_modulus_in_GPa": 37}, "structure": {"cell": {"a": 5.609}, "sites": [["Rb", "4a", 0, 0, 0], ["F", "4b", 0.5, 0.5, 0.5]], "relaxed_in": "PBEsol", "starting_structure": "a measured one from the Crystallography Open Database"}, "notes_on_the_results": {"notes": ["Elastic constants in GPa (atoms relaxed under strains of about 1%): C₁₁ = 59.9, C₁₂ = 13.6, C₄₄ = 10.5.", "A polycrystal, by Hill's mean: bulk modulus 29.0 GPa, shear modulus 14.5 GPa, Young's modulus 37.2 GPa, Poisson's ratio 0.29."]}, "run_times": {"this_calculation": ["Our DFT code, PBEsol relaxation in a fixed cell for the elastic constants, 2 runs (2 atoms, 432 k-points, 1 step): 1 s each on 4 vCPUs (Intel Xeon)."]}}